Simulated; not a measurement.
{"formula": "InP", "space_group": "P4_2/mnm", "property": "band gap", "method": {"name": "HSE06, without phonons or spin–orbit coupling, but for the values that name the coupling", "program": "dft", "known_error": "In our tests on 150 semiconductors to which it gave 1 to 4 eV, HSE06 missed the measured gap by 0.3 eV on average, and was up to about 1 eV too narrow in ionic ones."}, "structure": {"cell": {"a": 7.168, "c": 4.18}, "sites": [["In", "4f", 0.1779, 0.1779, 0], ["P", "4g", 0.182, 0.818, 0]], "relaxed_in": "r²SCAN+rVV10", "starting_structure": "a calculated one from the Alexandria database"}, "values": {"band_gap_eV": 1.55, "gap_type": "direct", "valence_top_at": "Γ", "conduction_bottom_at": "Γ", "least_direct_gap_eV": 1.55, "band_gap_with_spin_orbit_eV": 1.52}, "measured": ["Measured on InP (cubic (-43m), F-43m): band gap 1.35 eV.", "Measured on InP (F-43m): band gap 1.35 eV (300 K).", "Measured on InP (phase not stated): band gap 1.34 eV (ion-implanted).", "Measured on InP (F-43m): band gap 1.42 eV.", "Measured on InP (zincblende, F-43m): band gap 1.42 eV (direct)."], "ground_state": {"method": "r²SCAN+rVV10", "program": "dft", "energy_above_hull_meV_per_atom": 79, "band_gap_eV": 1.2, "magnetic_order": "none"}, "notes_on_the_results": {"notes": ["The gap with spin–orbit coupling is HSE06's, less the 0.03 eV that the coupling takes from the gap in r²SCAN on this structure.", "The remaining notes are on the crystal's structure and ground state.", "The crystal lies 79 meV per atom above another structure of this formula, a measured one (COD 9008852) in space group F-43m."]}, "run_times": {"this_property": ["HSE06 single point with band energies (8 atoms, 64 k-points, bands at 2 k-points): 19 s on 16 vCPUs (AMD EPYC).", "r²SCAN single point, 2 runs (8 atoms): 6 s (48 k-points) and 7 s (180 k-points) on 4 vCPUs (AMD EPYC).", "r²SCAN single point with band energies, 2 runs (8 atoms, 48 k-points): 8 s (bands at 47 k-points) and 8 s (bands at 3 k-points) on 4 vCPUs (AMD EPYC).", "r²SCAN+SOC single point with band energies (8 atoms, 48 k-points, with a search for the band edges over many further k-points): 8 s on 16 vCPUs (AMD EPYC).", "Together these used 9.1 vCPU-minutes.", "Of these, the runs added for a study of the band edges with spin–orbit coupling (methods run: r²SCAN, r²SCAN+SOC) used 4.1 vCPU-minutes.", "A calculation may also rest on runs that weren't added for it."]}}